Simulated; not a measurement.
{"material": "amorphous Si₈₀B₂₀ oxynitride with 50% N", "nominal_atomic_percent": {"B": 7.94, "N": 30.16, "O": 30.16, "Si": 31.75}, "how_its_cells_were_made": "The learned potential PET-MAD-S 1.6 cooled 6 melts of about 99 atoms (starting temperature 3900 to 4400 K) at 110 to 120 K/ps, with its pressure corrected to DFT's, to 45% of their starting temperature, and then to 300 K in a few ps. VASP, in r²SCAN+rVV10 without spin, then relaxed each glass's atoms and volume at 0 K. Springs kept the hot anions from pairing. So fast a quench leaves more disorder than a real glass has, and the composition may really crystallise or unmix.", "caution": "Some of these results are doubtful; see the notes after them.", "cell": "Number 2 of 6. One cell's values scatter about the glass's.", "atoms_in_the_cell": {"B": 8, "N": 30, "O": 29, "Si": 31}, "structure": {"method": "A learned potential's quench, last relaxed in r²SCAN+rVV10 by our DFT code.", "cubic_cell_side_angstrom": 10.641, "positions_angstrom": {"B": [[9.67, 8.1, 4.17], [2.69, 7.63, 8.75], [9.86, 10.16, 5.19], [6.78, 5.73, 4.69], [1.62, 3.01, 8.94], [6.73, 5.69, 9.71], [5.13, 9.49, 1.23], [3.01, 5.98, 4.1]], "N": [[2.33, 6.37, 8.1], [8.04, 3.02, 4.31], [6.46, 7.16, 9.7], [2.89, 3.59, 8.4], [2.09, 2.07, 9.94], [1.94, 10.26, 7.47], [0.05, 2.56, 5.75], [10.19, 2.0, 0.34], [6.56, 1.56, 6.33], [5.07, 2.7, 4.26], [4.99, 2.92, 10.32], [10.06, 9.24, 8.06], [8.21, 9.55, 10.13], [8.83, 6.79, 7.09], [3.48, 0.17, 3.87], [0.24, 3.22, 8.56], [1.73, 1.01, 1.82], [7.79, 2.99, 1.6], [9.32, 8.77, 5.25], [6.53, 4.96, 3.45], [8.93, 0.58, 5.26], [3.21, 5.25, 0.02], [6.36, 4.8, 0.14], [3.91, 9.9, 1.23], [0.82, 7.86, 6.43], [2.43, 6.25, 2.8], [10.23, 2.21, 3.07], [10.2, 7.53, 3.08], [0.62, 6.43, 1.14], [6.47, 9.21, 1.16]], "O": [[1.7, 8.31, 9.35], [1.45, 3.82, 1.76], [4.37, 4.08, 2.01], [8.93, 4.08, 7.01], [3.97, 8.1, 8.81], [0.72, 5.02, 6.45], [6.81, 1.21, 0.02], [7.27, 5.2, 8.56], [2.48, 6.5, 5.22], [2.37, 2.66, 3.87], [6.72, 9.63, 5.18], [8.46, 7.15, 0.88], [4.16, 1.02, 8.53], [5.81, 7.65, 6.94], [8.52, 0.39, 1.85], [6.91, 5.09, 5.9], [6.89, 7.08, 4.59], [0.73, 10.42, 10.12], [3.24, 1.68, 6.13], [4.37, 10.08, 6.4], [9.24, 1.04, 8.63], [1.81, 8.97, 2.58], [4.76, 5.65, 8.45], [0.56, 10.28, 5.1], [4.6, 8.27, 4.6], [9.09, 5.16, 2.56], [7.63, 10.0, 7.49], [8.14, 3.14, 9.63], [4.09, 5.2, 4.35]], "Si": [[8.0, 5.38, 7.15], [7.89, 4.08, 2.89], [5.0, 4.22, 3.47], [3.42, 0.48, 7.22], [3.24, 5.17, 8.87], [3.72, 2.33, 9.37], [9.5, 2.13, 4.65], [7.4, 8.14, 0.08], [6.87, 2.93, 0.04], [2.75, 10.34, 2.34], [8.74, 10.15, 8.64], [1.98, 5.3, 1.34], [0.97, 9.61, 8.75], [9.56, 2.42, 9.43], [1.05, 1.15, 0.25], [7.49, 10.57, 0.67], [7.39, 0.17, 6.09], [9.17, 1.91, 1.72], [6.03, 8.19, 5.42], [10.51, 3.74, 6.95], [1.6, 6.36, 6.57], [9.64, 6.47, 1.77], [9.81, 8.04, 6.86], [4.69, 4.42, 0.47], [3.57, 1.78, 4.55], [1.24, 7.46, 2.45], [5.29, 7.22, 8.42], [6.57, 2.56, 5.07], [1.59, 9.34, 5.99], [3.66, 9.52, 5.02], [1.29, 2.46, 2.68]]}}, "density": {"method": "The volume that VASP's r²SCAN+rVV10 gave after the learned potential's quench.", "known_error": "It was 4% from the measured density (root mean square) in 45 oxide glasses and dense films.", "g_per_cm3": 2.54}, "thermal_conductivity": {"method": "Calculated by the harmonic theory of Allen and Feldman, in r²SCAN+rVV10 without spin, by our plane-wave PAW DFT code. That relaxed the cell's atoms again at its volume, to 0.003 eV/Å, and found its force constants by perturbation theory, at 500 eV and Γ. They were interpolated to 4×4×4 wavevectors. The long-ranged forces of the Born charges are left out in this cell, where the filled and empty levels at that k-point, which may be a defect's, lie within 0.5 eV, and the levels there are smeared by 0.05 eV. A mode's diffusivity sums its couplings to the others by the heat flux, and we gave that sum's delta function a Gaussian's standard deviation of 1.8 meV, which is four spacings of the lower half of the modes. The modes have Bose–Einstein statistics, and the structure is frozen at every temperature. Anharmonicity, the long free paths of sound waves, any electrons' heat and a film's interfaces are left out.", "known_error": "It usually reads low, and it failed its check on films. For about 55 bulk oxide glasses at room temperature, it gave a median 0.8 of the measured value, and 0.65 to 1.1 for eight in ten. About a quarter of those were measured as diffusivities, which we multiplied by our own heat capacities. For 19 oxide and nitride films the median was 0.8 too, but that range was 0.5 to 1.6, and it predicted the changes between one laboratory's films no better than assuming none. In–Zn and In–Ga–Zn oxides read 0.45 to 0.75, and no oxide of Hf or Zr could be checked. Other temperatures are nearly unchecked, and the cold values can be much lower still, as Si₃N₄'s was at 100 K.", "cautions": ["Some of these results are doubtful; see the notes after them."], "at_300_k_w_per_m_k": 1.02, "along_x_y_and_z_at_300_k_w_per_m_k": [1.04, 1.12, 0.908], "by_temperature_w_per_m_k": {"100 K": 0.442, "150 K": 0.666, "200 K": 0.826, "250 K": 0.939, "300 K": 1.02, "400 K": 1.13, "500 K": 1.19, "600 K": 1.22}, "notes_on_the_results": {"cautions": ["In this cell, halving or doubling the Gaussian changes the value at 100 K by 10%."]}}, "notes_on_the_results": {"caution": ["In this cell, as last relaxed in r²SCAN+rVV10 by our DFT code, boron has only two neighbours within 2 Å at 2 of 8 sites. The learned potential's fast quench often leaves such atoms, which a real glass needn't have. In r²SCAN+rVV10, cells with them typically have a harmonic mode at 1,800 to 2,100 cm⁻¹, which cells without them lack."]}, "run_times": ["r²SCAN+rVV10 relaxation, perturbation theory and Allen–Feldman sums in our DFT code (98 atoms): 384 s on 16 vCPUs (AMD EPYC)."]}